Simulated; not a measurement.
{"formula": "RbSrTiF6", "space_group": "Imma", "property": "a calculation that gave no result", "of": {"calculation": "magnetocrystalline anisotropy", "settings": {"functional": "r2SCAN", "self-consistent": false}}, "method": {"name": "magnetocrystalline anisotropy, for the crystal as relaxed in r²SCAN+U (U = 1.4 eV on Ti)", "program": "dft"}, "notes": ["The remaining notes are on the crystal's structure and ground state.", "In our tests on five chlorides and bromides, the gap in r²SCAN with a U was up to 1.5 eV too narrow. We have tested no fluoride, whose gap may be several eV too narrow.", "r²SCAN+U can choose the wrong magnetic order, or give one to a crystal that really has none.", "A U can give moments to a compound with one d electron that really has none, as it does the metal SrVO₃, and VO₂, whose ions really pair."], "caution": "The crystal's structure or ground state is in some doubt; see the notes after the results.", "structure": {"cell": {"a": 7.525, "b": 7.932, "c": 10.287}, "sites": [["Rb", "4e", 0, 0.25, 0.5962], ["Sr", "4a", 0, 0, 0], ["Ti", "4c", 0.25, 0.25, 0.25], ["F", "4e", 0, 0.25, 0.1743], ["F", "4e", 0, 0.25, 0.8754], ["F", "16j", 0.215, 0.073, 0.3783]], "relaxed_in": "r²SCAN+U (U = 1.4 eV on Ti)", "starting_structure": "a calculated one from the Alexandria database"}, "ground_state": {"method": "r²SCAN+U", "program": "dft", "energy_above_hull_meV_per_atom": 47, "magnetic_order": "ferromagnetic", "kind_of_order_is_decided_in_this_method": false}, "notes_on_the_results": {"notes": ["The anisotropy is not settled, since the spins' response to spin–orbit coupling could not be solved in second variation. Self-consistent runs, which don't need that response, weren't made.", "The remaining notes are on the crystal's structure and ground state.", "The magnetic order is undecided, since the lowest states are too close to rank with confidence."]}, "run_times": {"this_calculation": ["r²SCAN single point with force-theorem magnetic anisotropy, stopped by an error (18 atoms, 3×3×3 k-mesh, spin-polarised): 18 s on 16 vCPUs (Intel Xeon).", "r²SCAN single point, 2 runs (18 atoms, spin-polarised): 22 s (3×3×3 k-mesh) and 59 s (4×4×4 k-mesh) on 4 vCPUs (Intel Xeon).", "pymatgen, Ewald sums of magnetic dipoles: 1 s on 4 vCPUs (AMD EPYC).", "Together these used 10 vCPU-minutes."]}}